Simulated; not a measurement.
{"formula": "Li2Cu2O(SO4)2", "space_group": "P4_2/m", "property": "altermagnetism and spin splitting", "method": {"name": "r²SCAN+U (U = 3 eV on Cu)", "program": "dft", "known_error": "Its classing of a given order agreed with a second analysis for all 137 antiferromagnets in our tests, so it is as sure as the calculated order and structure."}, "notes": ["The remaining notes are on the crystal's structure and ground state.", "In our tests on ten oxides and oxychlorides of divalent Cu, the gap in r²SCAN with a U missed measured ones by 0.4 eV on average, and was from 1.0 too narrow to 0.4 too wide.", "r²SCAN+U can choose the wrong magnetic order, or give one to a crystal that really has none."], "values": {"is_altermagnet": false, "largest_spin_moment_within_a_sphere_μB": 0.7, "best_other_order_less_best_altermagnet_meV_per_magnetic_atom": -1.9}, "structure": {"cell": {"a": 8.305, "c": 5.097}, "sites": [["Li", "2c", 0, 0.5, 0], ["Li", "2e", 0, 0, 0.25], ["Cu", "4j", 0.3375, 0.437, 0], ["S", "4j", 0.2756, 0.8218, 0], ["O", "2f", 0.5, 0.5, 0.25], ["O", "4j", 0.1659, 0.9612, 0], ["O", "4j", 0.1865, 0.67, 0], ["O", "8k", 0.1675, 0.3797, 0.2623]], "relaxed_in": "r²SCAN+U (U = 3 eV on Cu)", "starting_structure": "a calculated one from the Materials Cloud three-dimensional crystals database, as copied in the data set Massive Atomic Diversity"}, "ground_state": {"method": "r²SCAN+U", "program": "dft", "energy_above_hull_meV_per_atom": 2, "magnetic_order": "antiferromagnetic"}, "notes_on_the_results": {"notes": ["In the calculated order, spins are parallel out to 2.90 Å, and opposed in half of the Cu–Cu pairs at 3.27 Å. The real crystal's pattern can be another.", "It isn't an altermagnet, since a translation takes one spin's atoms to the other's, which makes the two spins' bands the same at every k-point. Of the orders that were searched, the best altermagnet lies 1.9 meV per Cu higher. That compares the best order of each sort on the structure and k-points of the search's rougher runs, and so leaves out what each gains by relaxing."]}}